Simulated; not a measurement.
{"formula": "MgNi2O3(O2)", "space_group": "Cmcm", "property": "relaxed structure and formation energy", "method": {"name": "r²SCAN+U (U = 2.4 eV on Ni)", "program": "dft", "known_error": "On oxides and halides with a U in our tests, it missed measured formation enthalpies by 0.03 eV per atom and volumes by 1% on average. Its competing phases and elements may have used any of our builds. Put on one zero, their energies agreed within 0.13 meV per atom in nine of ten, but about one magnetic run in fifty ended in another state."}, "notes": ["A learned potential took the relaxation's first steps, and DFT finished it. No distortion of lower symmetry was looked for, except any that an order of spins or orbitals brings, so the crystal may be unstable against one.", "The hull is built from a list of measured and predicted phases of these elements, in the same method. Most of those were relaxed by a learned potential and then loosely by DFT, which in a few left the potential's cell as it was.", "The energies of the metals with a U, and of O₂, F₂ and Cl₂, each have a shift that is fitted to measured formation enthalpies.", "The states at the Fermi level are averaged over about 0.1 eV.", "A label such as O1 counts that element's sites, in the structure's order.", "The formation energy is relative to hcp Mg, Ni's fitted energy and O₂'s fitted energy.", "r²SCAN+U can choose the wrong magnetic order, or give one to a crystal that really has none."], "caution": "Some of these results are doubtful; see the notes after them.", "values": {"formation_energy_eV_per_atom": -1.211, "energy_above_hull_meV_per_atom": 188, "band_gap_eV": 0.0, "states_at_fermi_level_per_eV_per_atom": 0.14, "unenhanced_sommerfeld_coefficient_mJ_per_K2_per_mol_of_atoms": 0.32, "density_g_per_cm3": 3.49, "volume_Å3_per_atom": 13.17, "magnetic_order": "antiferromagnetic", "kind_of_order_is_decided_in_this_method": false, "net_moment_μB_per_formula_unit": 0.0, "dimensions_of_bonding": 3, "is_polar": false, "nearest_neighbours_Å": {"O–O": 1.33, "Ni–O": 1.9, "Mg–O": 1.96}, "neighbours": {"Mg": "6 O (2 at 1.96, 2 at 2.09 and 2 at 2.15 Å)", "Ni": "5 O at 1.90 to 2.01 Å [NiO₅ square pyramid]", "O1": "2 Ni at 1.90 Å and 2 Mg at 1.96 Å", "O2": "1 O at 1.33 Å, 1 Ni at 2.01 Å and 1 Mg at 2.15 Å", "O3": "3 Ni (1 at 1.92 and 2 at 1.96 Å) and 1 Mg at 2.09 Å"}, "shortest_distances_of_other_pairs_Å": {"Ni–Ni": 2.79, "Mg–Ni": 2.89, "Mg–Mg": 3.84}, "lowest_mixture_of_other_formulas": [{"formula": "Mg4Ni3O8", "space_group": "I4/mmm", "share_of_atoms": 0.469, "formation_energy_eV_per_atom": -2.152, "structure_is_from": "our own calculations"}, {"formula": "Ni7O8", "space_group": "Fm-3m", "share_of_atoms": 0.335, "formation_energy_eV_per_atom": -1.166, "structure_is_from": "our own calculations"}, {"formula": "O2", "share_of_atoms": 0.196}], "energy_above_that_mixture_meV_per_atom": 188}, "structure": {"cell": {"a": 3.842, "b": 10.576, "c": 10.377}, "sites": [["Mg", "4c", 0, 0.1022, 0.25], ["Ni", "8f", 0, 0.2604, 0.597], ["O", "4c", 0, 0.6402, 0.25], ["O", "8f", 0, 0.0914, 0.6857], ["O", "8f", 0, 0.208, 0.0804]], "relaxed_in": "r²SCAN+U (U = 2.4 eV on Ni)", "before_relaxation": {"source": "a calculated one from the Alexandria database", "space_group": "Cmcm", "cell": {"a": 3.863, "b": 10.746, "c": 10.547}, "sites": [["Mg", "4c", 0, 0.1044, 0.25], ["Ni", "8f", 0, 0.2554, 0.5973], ["O", "4c", 0, 0.6461, 0.25], ["O", "8f", 0, 0.0861, 0.6854], ["O", "8f", 0, 0.2095, 0.0804]]}}, "notes_on_the_results": {"notes": ["Through its 6 O, Mg shares edges with 4 Ni, and corners with 2 Mg (Mg–O–Mg 156°) and 4 Ni. Through its 5 O, Ni shares edges with 2 Mg and 2 Ni, and corners with 2 Mg and 3 Ni (Ni–O–Ni 113 to 158°).", "Another structure of this formula, one from the Materials Project in space group P2_1/m, lies 9 meV per atom below the crystal. That structure has a formation energy of −1.220 eV per atom and 10.1 Å³ per atom, and is listed with 16 atoms in its primitive cell. On its own mesh of k-points, that structure's gap is 1.1 eV in r²SCAN+U (a full calculation may find another magnetic order, and a gap that differs by about 1 eV).", "The magnetic order is undecided, since the lowest states are too close to rank with confidence.", "Occupations of the d shells' natural orbitals, out of 1 for each spin, with U = 2.4 eV on Ni: Ni, majority 1.00, 0.99 × 3, 0.85 and minority 1.00, 0.99, 0.97, 0.25, 0.15.", "The electrons with a U may settle in several states, and this is the lowest that a search found in this cell.", "Its electrons could fill whole bands, but these overlap the next by at least 1.14 eV. The crystal's O₂ or O₃ groups have unpaired electrons, which r²SCAN+U spreads into a band. The superoxides of K, Rb and Cs are really insulators (Kováčik et al., 2012, arXiv:1206.1423), and this crystal may well be one too."]}, "run_times": {"relaxation_and_ground_state": ["The learned potential PET-OMat, first guess at the structure, which DFT may not use (16 atoms): 10 s on 4 vCPUs (Intel Xeon).", "r²SCAN+U single point, 19 runs: from 5 s (16 atoms, 80 k-points, light settings) to 3.3 min (32 atoms, 240 k-points, spin-polarised) on 4 vCPUs, summing to 13 min.", "r²SCAN+U single point, 4 runs (spin-polarised): from 7 s (32 atoms, 40 k-points, light settings) to 38 s (16 atoms, 450 k-points) on 16 vCPUs, summing to 63 s.", "r²SCAN+U search for the lowest filling of the orbitals, 2 runs (spin-polarised, light settings): 53 s (16 atoms, 12 k-points) and 90 s (32 atoms, 6 k-points) on 4 vCPUs (AMD EPYC).", "r²SCAN+U relaxation, 2 runs (spin-polarised): 43 s (32 atoms, 40 k-points, 8 steps) and 66 s (16 atoms, 180 k-points, 7 steps) on 4 vCPUs.", "r²SCAN+U relaxation (32 atoms, 90 k-points, spin-polarised, 9 steps): 54 s on 16 vCPUs (AMD EPYC).", "r²SCAN+U single point with band energies (32 atoms, 240 k-points, bands at 129 k-points, spin-polarised): 53 s on 16 vCPUs (AMD EPYC).", "Together these used 1.9 vCPU-hours."]}}